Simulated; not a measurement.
{"formula": "Na2W2O7", "space_group": "Cmce", "property": "relaxed structure and ground state", "method": {"name": "PBE", "program": "dft", "in_general": "The crystal is relaxed with density functional theory in a plane-wave PAW code, using PBE, a GGA functional, with spin. DFT starts from a learned potential's guess (PET-MAD or PET-OMat) where that lies near the starting structure, and from the starting structure too where the guess goes far. A few collinear magnetic orders are tried wherever a moment survives, and the relaxation keeps the starting symmetry unless such an order lowers it. All this is at 0 K, for perfectly ordered crystals, without zero-point energy, spin–orbit coupling, a Hubbard U or long-range dispersion forces."}, "values": {"volume_Å3_per_atom": 15.11, "density_g_per_cm3": 5.25, "formation_energy_eV_per_atom": -2.188, "band_gap_eV": 3.89, "least_direct_gap_eV": 3.9, "magnetic_order": "none"}, "structure": {"cell": {"a": 7.282, "b": 12.123, "c": 15.06}, "sites": [["Na", "8d", 0.2492, 0, 0], ["Na", "8f", 0, 0.1697, 0.3471], ["W", "8e", 0.25, 0.4125, 0.25], ["W", "8f", 0, 0.2466, 0.5863], ["O", "8f", 0, 0.1247, 0.0318], ["O", "8f", 0, 0.1249, 0.7801], ["O", "8f", 0, 0.1409, 0.5038], ["O", "16g", 0.2035, 0.0036, 0.3376], ["O", "16g", 0.2023, 0.2328, 0.6557]], "relaxed_in": "PBE", "starting_structure": "a measured one from the Crystallography Open Database", "before_relaxation": {"space_group": "Cmce", "cell": {"a": 7.216, "b": 11.899, "c": 14.716}, "sites": [["Na", "8d", 0.2493, 0, 0], ["Na", "8f", 0, 0.1741, 0.3443], ["W", "8e", 0.25, 0.4139, 0.25], ["W", "8f", 0, 0.2469, 0.5854], ["O", "8f", 0, 0.1245, 0.0289], ["O", "8f", 0, 0.1256, 0.7816], ["O", "8f", 0, 0.141, 0.5019], ["O", "16g", 0.1991, 0.0073, 0.3361], ["O", "16g", 0.2042, 0.2323, 0.6554]]}}, "measured": ["Measured at an unlisted temperature: a = 7.216 Å, b = 11.899 Å and c = 14.716 Å (Okada et al., Acta Crystallographica B 31, 1200, 1975; COD 2106575). The relaxed volume is 5.2% larger. In the measured cell, the relaxed fractional coordinates put every atom within 0.07 Å of its measured place."], "notes_on_the_results": {"notes": ["Relaxed Na₂W₂O₇: space group Cmce, 44 atoms in the primitive cell, 15.11 Å³ per atom, 5.25 g/cm³", "Neighbours: Na1 has 6 O (2 at 2.41, 2 at 2.47 and 2 at 2.50 Å) [NaO₆ octahedron, angles 82 to 108°]. Na2 has 6 O at 2.39 to 2.69 Å. W1 has 6 O (2 at 1.75, 2 at 1.93 and 2 at 2.29 Å) [WO₆ octahedron, uneven bonds, angles 79 to 102°]. W2 has 4 O (1 at 1.76, 1 at 1.78 and 2 at 1.81 Å) [WO₄ tetrahedron]. O1 and O4 have 1 W at 1.75 to 1.76 Å and 2 Na at 2.41 to 2.50 Å. O2 has 2 W at 1.93 Å (141° apart) and 1 Na at 2.69 Å. O3 has 1 W at 1.78 Å and 3 Na (1 at 2.39 and 2 at 2.50 Å). O5 has 2 W at 1.81 and 2.29 Å and 1 Na at 2.47 Å. The shortest Na–Na distance is 3.59 Å, W–W 3.62 Å and Na–W 3.72 Å.", "Formation energy: −2.188 eV per atom, from bcc Na (space group Im-3m), bcc W (space group Im-3m) and O₂ molecules.", "Magnetism: no moments survive from a start with parallel spins.", "Band gap (PBE): 3.89 eV, indirect, from a point near k = (0.67, 0, 0) to a point near k = (0.49, 0.03, 0.24). At their nearest, the two edges' k-points lie 0.19 Å⁻¹ apart. The least direct gap is 3.90 eV, at a point near k = (0.5, 0.02, 0.28). Here k is in the reciprocal axes of the conventional cell."]}, "run_times": {"this_calculation": ["The learned potential PET-MAD, first guess at the structure, which DFT may not use (44 atoms): 14 s on 4 vCPUs (AMD EPYC).", "PBE single point (44 atoms, 16 k-points, spin-polarised): 94 s on 4 vCPUs (Intel Xeon).", "PBE single point (44 atoms, 60 k-points): 15 s on 16 vCPUs (AMD EPYC).", "PBE relaxation (44 atoms, 16 k-points, 8 steps): 13 s on 16 vCPUs (AMD EPYC).", "PBE single point with band energies, 3 runs (44 atoms, 16 k-points): from 23 s (bands at 36 k-points) to 33 s (bands at 48 k-points) on 16 vCPUs, summing to 88 s.", "Together these used 38 vCPU-minutes."]}}